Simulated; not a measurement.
{"formula": "HfTa3Mn8", "space_group": "P3m1", "property": "magnetic moments under pressure", "method": {"name": "r²SCAN, from cells of slightly less and more volume with the shape and atoms relaxed, at 0 K", "program": "dft", "known_error": "In our tests of r²SCAN on three strongly magnetic metals, the net moment's fall with pressure was within 12% of the measured one in two of them, but three times too small in YFe₂, and in 29 crystals whose d ln m/d ln V was 1 or more, another meta-GGA found no magnetic order in half, and typically differed by a factor of two in the rest."}, "notes": ["r²SCAN can give V, Cr or Mn moments that are too large, or that the real metal lacks, and may then make it far too soft. In one test, on ten metals in which a third or more of the atoms were of those elements and had at least 1 μB, three bulk moduli were 24 to 43% below the measured ones, and the rest within 18%.", "The values leave out spin–orbit coupling.", "The remaining notes are on the crystal's structure and ground state.", "r²SCAN can give a metal moments that are too large, or that the real one lacks, and can choose the wrong order."], "caution": "The crystal's structure or ground state is in some doubt; see the notes after the results.", "structure": {"cell": {"a": 4.984, "c": 8.115}, "sites": [["Hf", "1a", 0, 0, 0], ["Ta", "1a", 0, 0, 0.3771], ["Ta", "1b", "1/3", "2/3", 0.5022], ["Ta", "1b", "1/3", "2/3", 0.8655], ["Mn", "1c", "2/3", "1/3", 0.4389], ["Mn", "1c", "2/3", "1/3", 0.9335], ["Mn", "3d", 0.4957, 0.5043, 0.1893], ["Mn", "3d", 0.8381, 0.1619, 0.6842]], "relaxed_in": "r²SCAN", "starting_structure": "a guess, made by putting other elements into another crystal's structure, and relaxing or resizing it with learned potentials"}, "values": {"log_moment_slope_with_log_volume": 2.38, "hydrostatic_bulk_modulus_GPa": 97.0}, "ground_state": {"method": "r²SCAN", "program": "dft", "energy_above_hull_meV_per_atom": 36, "magnetic_order": "ferrimagnetic", "kind_of_order_is_decided_in_this_method": false}, "notes_on_the_results": {"notes": ["With 2% less and more volume (steps of 0.02 in ln V), and the shape and atoms relaxed, in the same magnetic order, the pressure changes by +1.98 and −1.90 GPa, which is a bulk modulus of 97.0 GPa. Each 1% of volume changes a by 0.35% and c by 0.30%.", "The integral of the spin density's size, which is 2.09 μB per atom, changes by −4.99% when squeezed and by +4.51% when stretched, so d ln m/d ln V is 2.38. The net moment changes by −0.129 and +0.025 μB per formula unit.", "The remaining notes are on the crystal's structure and ground state.", "The magnetic order is undecided, since the runs disagree on how the lowest states rank.", "In its magnetic order, a distortion strains the crystal by up to 0.9% and shifts atoms by up to 0.08 Å, which is averaged out in the structure that is given."]}, "run_times": {"this_property": ["r²SCAN relaxation in a fixed cell, 7 runs (12 atoms, 480 k-points, spin-polarised): from 3.3 min (4 steps) to 5.8 min (7 steps) on 16 vCPUs (Intel Xeon), summing to 33 min."]}}